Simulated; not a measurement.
{"material": "amorphous SiO₂/largely crystalline HfO₂ with an oxide layer of 50% Ho and 50% Tl", "family": "dipole layers between amorphous silica and largely crystalline hafnia", "design": {"dopant": "Ho", "codopant": "Tl", "share": 50}, "added_cations_1e14_per_cm2": {"Ho": 3.63, "Tl": 3.63}, "method": "Learned potentials made this structure. NEP89 quenched the two films, and PET-MAD relaxed them, and then, with every mass set to 25 u, melted the middle of the stack at 5000 K, held it at 3200 K for 4.5 ps, cooled it to 1400 K in 9 ps and then to 100 K, and relaxed it. r²SCAN in our DFT code at 500 eV (PAW, Γ point, dipole correction) then relaxed it for up to 12 steps, towards 0.12 eV/Å. Atoms tagged 0 stayed where the potentials put them, and those tagged 2 moved as one body. The undoped stacks' and crystalline oxides' values were calculated beforehand in our DFT code, with the same PAW files. A threshold shift is the vacuum step of a blank, which is the same stack with a layer of HfO₂, less this stack's. The learned potential is poor for open 4f shells, so it melted Y in place of Ho, and only the DFT relaxation tells the two apart. There Ho is trivalent, with its 4f electrons held in the core, so their levels are left out of the gap.", "check_against_measurements": "This method missed its check: for six elements, differences between mean shifts were 0.32 V off, where 0.25 was allowed and predicting no change gives 0.44. That supports a large change's direction, and not its size. The other quantities are unchecked. No measured shift was compared for Ho. No measured shift was compared for Tl.", "limits": "There is no silicon channel, gate metal or fixed charge, and the layer was put at the interface by hand. The potentials have no explicit long-range electrostatics. PET-MAD's energies favour large dipoles more than r²SCAN's do, so it probably exaggerates differences between layers. The slab's free faces can set its gap. The melt's height is fixed by an assumed volume for each oxide, which the added thickness mostly repeats.", "note": "This is one small glass. Its step scatters from glass to glass by 0.6 to 1.2 V, depending on the layer, so only the mean of many is a prediction. A state's shares are as our DFT code divides it among the atoms, and another division would give other shares.", "caution": "Some of these results are doubtful; see the notes after them.", "zero_of_the_shifts": "The blank only adds HfO₂ to HfO₂, which should shift nothing, yet its vacuum step lies 0.26 ± 0.05 V from that of the stack with no layer, for an unknown cause. So the zero of these shifts is unsure by about that much, and those from the blank were mostly more negative than the measured ones.", "threshold_shift_of_all_cells_V": {"mean": -0.807, "standard_error": 0.076, "cells": 126, "mean_from_the_stack_with_no_layer": -0.536}, "r2SCAN": {"vacuum_step_hafnia_less_silica_eV": -1.005, "slab_gap_eV": 3.869, "highest_filled_state_shares": {"O": 0.72, "Si": 0.02, "Hf": 0.01, "Ho": 0.01, "Tl": 0.24}, "lowest_empty_state_shares": {"O": 0.37, "Si": 0.01, "Hf": 0.05, "Ho": 0.02, "Tl": 0.55}, "threshold_shift_V": -0.587, "largest_force_left_eV_per_angstrom": 0.106, "dopants": {"Ho": {"effective_coordination_number": 6.31, "oxygen_bond_angstrom": 2.278, "share_of_its_oxygens_on_Si": 0.17, "share_of_its_oxygens_on_Hf": 0.83}, "Tl": {"effective_coordination_number": 2.92, "oxygen_bond_angstrom": 2.554, "share_of_its_oxygens_on_Si": 0.82, "share_of_its_oxygens_on_Hf": 0.36}}, "Si_O_Si_bridges": 44, "oxygens_on_one_Si": 8, "O_O_bonds": 0}, "structure_from_the_learned_potentials": {"cell_angstrom": [10.5, 10.5, 29.0], "elements": "O O O Si O O Si O O Si Si Si O O Si Si O Si O Si O Si Si Si O O Si O Si O O O Si Si O O Si O O Si O O Si O O O O O O O O O O Si O Si Si O O Si O O O O O O O O Si O O O O O O O Hf Hf Hf Hf Hf Hf O Hf O Hf O O O O Hf O Hf O O O Hf O O Hf O O O O O O Hf Hf O O O O Hf Hf O O O O O O O O O O Hf O O O O O Hf Hf Hf Hf O Hf O Hf O O O O O Hf Ho Tl O Tl O Tl O Ho O Ho O Tl O O O Ho", "tags": "1001000010000011101111011111001000101000010000101111001100011000011101012112222121111112122211222211221111112121212121112122212122112222121212211111111111111111", "positions_angstrom": [[4.34, 3.865, 14.173], [1.394, 6.51, 7.368], [8.62, 4.161, 5.111], [2.992, 3.002, 13.905], [8.257, 10.079, 8.65], [5.277, 7.773, 5.582], [3.845, 8.242, 6.15], [9.301, 0.424, 6.549], [4.839, 8.413, 10.083], [4.896, 7.31, 8.861], [1.675, 0.043, 8.736], [8.517, 4.153, 8.239], [9.757, 8.275, 7.282], [2.667, 0.768, 7.699], [8.559, 10.215, 10.267], [6.996, 2.438, 11.004], [3.118, 2.12, 12.506], [6.628, 7.547, 6.436], [4.351, 5.935, 9.496], [1.309, 9.648, 11.593], [4.032, 2.112, 9.866], [0.56, 6.644, 10.959], [4.367, 3.67, 6.153], [4.4, 8.47, 11.671], [10.039, 10.214, 10.927], [10.024, 5.583, 11.692], [9.25, 4.182, 11.234], [1.654, 3.904, 14.012], [2.022, 5.938, 5.985], [6.277, 7.185, 8.003], [7.705, 7.758, 13.361], [3.202, 4.806, 6.019], [3.911, 0.792, 6.689], [8.727, 9.536, 7.2], [6.499, 2.732, 9.477], [3.847, 7.892, 7.754], [7.291, 9.1, 12.587], [3.892, 2.138, 5.731], [4.679, 3.568, 7.743], [0.535, 7.675, 8.088], [0.061, 2.708, 6.279], [8.019, 1.188, 10.884], [7.195, 4.681, 5.781], [7.486, 8.92, 6.368], [1.434, 8.998, 8.332], [0.747, 5.16, 5.269], [0.742, 8.057, 11.753], [3.81, 9.864, 5.908], [0.032, 7.03, 9.485], [5.603, 9.123, 12.562], [4.23, 6.826, 11.998], [2.991, 9.165, 12.092], [7.202, 4.192, 7.319], [10.064, 4.243, 5.93], [10.07, 2.876, 11.708], [3.624, 5.719, 10.937], [5.148, 2.332, 8.671], [7.341, 6.294, 5.72], [0.371, 0.977, 8.535], [4.176, 2.628, 11.401], [1.988, 10.454, 10.312], [2.702, 7.331, 5.396], [9.688, 4.899, 7.382], [8.979, 2.593, 8.355], [5.714, 4.137, 5.303], [7.723, 3.695, 11.781], [4.065, 4.254, 11.397], [8.711, 4.661, 9.748], [9.943, 1.676, 7.404], [2.019, 5.9, 10.865], [5.21, 1.019, 7.684], [0.897, 0.034, 12.942], [9.919, 0.801, 23.889], [2.929, 9.623, 20.242], [9.91, 4.33, 20.208], [1.17, 3.194, 21.873], [2.922, 4.612, 22.355], [1.17, 1.949, 23.461], [8.176, 7.194, 23.464], [9.9, 5.533, 18.405], [6.422, 4.613, 22.354], [8.233, 2.842, 19.814], [4.332, 1.889, 18.067], [8.115, 8.231, 19.613], [4.682, 4.584, 18.349], [2.903, 0.43, 18.618], [3.162, 7.164, 19.459], [8.181, 8.443, 21.882], [6.344, 1.678, 16.353], [1.171, 5.722, 22.074], [9.922, 9.858, 22.367], [1.173, 8.443, 21.881], [1.132, 2.858, 19.827], [2.841, 4.717, 16.519], [9.926, 8.49, 23.844], [2.921, 8.492, 23.837], [8.171, 1.947, 23.459], [2.919, 3.244, 23.83], [1.103, 6.705, 18.085], [6.628, 5.413, 18.322], [9.92, 3.243, 23.835], [4.67, 0.473, 22.071], [9.896, 7.071, 19.865], [1.09, 4.173, 18.324], [6.154, 7.13, 19.37], [9.904, 9.504, 20.158], [4.735, 8.488, 19.781], [2.71, 5.438, 18.396], [4.673, 5.726, 22.066], [8.222, 6.727, 18.054], [6.419, 3.243, 23.825], [2.882, 4.342, 20.182], [2.919, 9.86, 22.364], [6.45, 0.619, 18.024], [2.926, 6.049, 23.883], [6.394, 1.823, 19.669], [8.173, 0.47, 22.075], [8.213, 4.172, 18.334], [2.895, 2.01, 15.229], [1.295, 1.637, 17.98], [2.921, 0.803, 23.886], [7.962, 9.62, 18.124], [1.169, 0.471, 22.076], [4.668, 3.2, 21.871], [6.421, 9.861, 22.363], [8.367, 1.708, 17.962], [6.423, 6.05, 23.882], [4.691, 9.816, 18.204], [8.177, 3.194, 21.873], [8.174, 5.723, 22.071], [9.698, 1.19, 12.881], [4.647, 3.056, 19.77], [4.67, 1.949, 23.455], [4.674, 7.196, 23.461], [9.922, 6.048, 23.887], [9.923, 4.609, 22.359], [7.645, 9.081, 10.975], [1.173, 7.195, 23.466], [6.451, 4.333, 20.191], [6.424, 8.492, 23.835], [2.893, 1.787, 20.116], [4.672, 8.448, 21.879], [6.419, 0.803, 23.884], [1.172, 8.142, 19.655], [8.174, 3.096, 16.206], [2.85, 10.033, 14.646], [6.466, 9.535, 20.283], [2.503, 6.145, 14.48], [8.14, 10.376, 13.211], [9.677, 7.724, 14.518], [6.503, 4.637, 16.41], [1.076, 3.299, 16.112], [5.665, 2.151, 11.874], [9.962, 0.257, 18.402], [1.356, 9.526, 18.205], [6.399, 5.526, 13.592], [9.852, 4.604, 16.426], [9.636, 2.041, 14.688], [9.955, 1.754, 20.028], [4.693, 3.295, 16.29]]}, "structure_after_r2SCAN": {"cell_angstrom": [10.5, 10.5, 29.0], "elements": "O O O Si O O Si O O Si Si Si O O Si Si O Si O Si O Si Si Si O O Si O Si O O O Si Si O O Si O O Si O O Si O O O O O O O O O O Si O Si Si O O Si O O O O O O O O Si O O O O O O O Hf Hf Hf Hf Hf Hf O Hf O Hf O O O O Hf O Hf O O O Hf O O Hf O O O O O O Hf Hf O O O O Hf Hf O O O O O O O O O O Hf O O O O O Hf Hf Hf Hf O Hf O Hf O O O O O Hf Ho Tl O Tl O Tl O Ho O Ho O Tl O O O Ho", "tags": "1001000010000011101111011111001000101000010000101111001100011000011101012112222121111112122211222211221111112121212121112122212122112222121212211111111111111111", "positions_angstrom": [[4.109, 3.534, 13.986], [1.394, 6.51, 7.368], [8.62, 4.161, 5.111], [2.786, 2.654, 13.691], [8.257, 10.079, 8.65], [5.277, 7.773, 5.582], [3.845, 8.242, 6.15], [9.301, 0.424, 6.549], [4.875, 8.39, 10.093], [4.896, 7.31, 8.861], [1.675, 0.043, 8.736], [8.517, 4.153, 8.239], [9.757, 8.275, 7.282], [2.667, 0.768, 7.699], [8.466, 10.179, 10.259], [6.943, 2.431, 11.026], [2.98, 1.918, 12.242], [6.628, 7.547, 6.436], [4.352, 5.925, 9.465], [1.565, 9.535, 11.628], [4.021, 2.057, 9.808], [0.569, 6.607, 10.923], [4.367, 3.67, 6.153], [4.493, 8.36, 11.683], [9.93, 10.259, 10.892], [10.05, 5.534, 11.659], [9.232, 4.153, 11.211], [1.39, 3.442, 13.806], [2.022, 5.938, 5.985], [6.277, 7.185, 8.003], [7.792, 7.573, 13.318], [3.202, 4.806, 6.019], [3.911, 0.792, 6.689], [8.727, 9.536, 7.2], [6.487, 2.739, 9.49], [3.847, 7.892, 7.754], [7.355, 8.911, 12.548], [3.892, 2.138, 5.731], [4.679, 3.568, 7.743], [0.535, 7.675, 8.088], [0.061, 2.708, 6.279], [7.879, 1.113, 10.941], [7.195, 4.681, 5.781], [7.486, 8.92, 6.368], [1.434, 8.998, 8.332], [0.747, 5.16, 5.269], [0.856, 8.028, 11.675], [3.81, 9.864, 5.908], [0.011, 7.013, 9.467], [5.682, 8.957, 12.598], [4.218, 6.745, 11.966], [3.132, 9.13, 12.129], [7.202, 4.192, 7.319], [10.064, 4.243, 5.93], [10.018, 2.803, 11.599], [3.606, 5.666, 10.883], [5.148, 2.332, 8.671], [7.341, 6.294, 5.72], [0.371, 0.977, 8.535], [4.121, 2.574, 11.335], [2.013, 10.39, 10.308], [2.702, 7.331, 5.396], [9.688, 4.899, 7.382], [8.979, 2.593, 8.355], [5.714, 4.137, 5.303], [7.701, 3.679, 11.788], [3.999, 4.191, 11.329], [8.668, 4.664, 9.747], [9.943, 1.676, 7.404], [2.008, 5.844, 10.788], [5.21, 1.019, 7.684], [0.968, -0.082, 12.876], [9.696, 0.05, 23.542], [2.706, 8.924, 19.889], [9.681, 3.591, 19.875], [0.947, 2.443, 21.526], [2.7, 3.86, 22.008], [0.947, 1.197, 23.114], [7.953, 6.442, 23.117], [9.678, 4.854, 18.107], [6.199, 3.861, 22.007], [8.018, 2.122, 19.471], [4.096, 1.217, 17.701], [7.899, 7.559, 19.265], [4.468, 3.884, 18.029], [2.681, -0.261, 18.265], [2.954, 6.493, 19.109], [7.958, 7.691, 21.535], [6.122, 1.098, 16.013], [0.949, 4.97, 21.727], [9.7, 9.106, 22.02], [0.95, 7.692, 21.534], [0.905, 2.14, 19.481], [2.623, 4.153, 16.235], [9.703, 7.738, 23.497], [2.698, 7.74, 23.49], [7.948, 1.195, 23.112], [2.696, 2.493, 23.482], [0.875, 6.026, 17.782], [6.402, 4.736, 18.031], [9.697, 2.491, 23.488], [4.448, -0.278, 21.723], [9.675, 6.381, 19.565], [0.874, 3.491, 18.012], [5.906, 6.447, 19.018], [9.667, 8.812, 19.774], [4.515, 7.813, 19.436], [2.491, 4.764, 18.112], [4.45, 4.974, 21.719], [7.998, 6.05, 17.763], [6.196, 2.492, 23.478], [2.666, 3.616, 19.855], [2.696, 9.108, 22.016], [6.225, -0.033, 17.635], [2.703, 5.298, 23.536], [6.167, 1.117, 19.302], [7.95, -0.282, 21.728], [7.982, 3.482, 18.014], [2.745, 1.572, 14.94], [1.072, 0.951, 17.621], [2.698, 0.052, 23.538], [7.727, 8.944, 17.746], [0.946, -0.28, 21.729], [4.446, 2.448, 21.524], [6.198, 9.109, 22.016], [8.15, 1.027, 17.602], [6.2, 5.298, 23.535], [4.484, 9.146, 17.851], [7.954, 2.443, 21.526], [7.951, 4.971, 21.724], [9.738, 1.016, 12.656], [4.419, 2.336, 19.425], [4.447, 1.198, 23.108], [4.451, 6.444, 23.114], [9.699, 5.296, 23.54], [9.7, 3.858, 22.012], [7.635, 8.959, 10.928], [0.95, 6.443, 23.118], [6.229, 3.612, 19.859], [6.201, 7.74, 23.488], [2.672, 1.07, 19.771], [4.449, 7.696, 21.532], [6.196, 0.051, 23.536], [0.943, 7.463, 19.308], [7.978, 2.503, 15.941], [2.674, 9.666, 14.742], [6.255, 8.827, 19.939], [2.059, 5.687, 14.398], [8.205, 10.166, 13.194], [9.266, 8.312, 14.892], [6.308, 4.043, 16.097], [0.809, 2.685, 15.839], [5.604, 2.154, 11.878], [9.744, -0.431, 18.019], [1.135, 8.842, 17.861], [6.226, 5.363, 13.645], [9.634, 4.024, 16.169], [9.633, 1.642, 14.588], [9.735, 1.026, 19.655], [4.495, 2.735, 16.005]]}, "notes_on_the_results": {"known_limit": "Where our DFT code holds a lanthanide's 4f shell in the core, it uses pslibrary's PAW files with an added f projector. That projector was set by agreement with VASP, so a repeat in VASP isn't wholly independent. "}, "run_times": ["melt and quench of 2 cells with the learned potential PET-MAD, 64 runs (160 atoms): 2,707 to 10,926 s each on 4 vCPUs (AMD EPYC, Intel Xeon).", "r²SCAN relaxation in our DFT code, 126 runs (160 atoms): 123 to 1,698 s each on 16 vCPUs (AMD EPYC, Intel Xeon).", "HSE06 single point in our DFT code, 4 runs (160 atoms): 469 to 783 s each on 16 vCPUs (AMD EPYC, Intel Xeon)."]}